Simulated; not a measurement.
{"formula": "BaSn5", "space_group": "P6/mmm", "property": "electric field gradients and quadrupole couplings", "method": {"name": "r²SCAN", "program": "dft", "known_error": "In our tests on 74 crystals, 83 quadrupole couplings of various elements lay typically 10% from the measured ones, and within 25% four times in five, though small ones can be far off."}, "notes": ["The gradients are for atoms at rest. Vzz is the tensor's principal value of largest size. A coupling is the size of eQVzz/h, for the isotope's tabulated quadrupole moment Q (Stone, IAEA, INDC(NDS)-0833, 2021). A site's number counts its element's sites in the structure's order.", "Spin–orbit coupling is left out, which can move the gradients at and beside Sn. In our tests it moved some heavy elements' by next to nothing, and Bi's in Bi₂Se₃ by over half.", "The remaining notes are on the crystal's structure and ground state.", "A real form can lie above another if it is made at high pressure or temperature. DFT can also misrank two forms, as r²SCAN puts rutile above anatase, and hcp Co above bcc.", "r²SCAN puts grey tin, the reference for Sn, about 0.1 eV per atom too far below white tin, the metal (against the real difference in Mehl et al., arXiv:2010.07168). So a metal's formation energy can be about 0.1 eV too high for each Sn atom, as our fit to measured intermetallics also finds, with a wide scatter. That changes its energy above the hull only where elemental Sn is a competing phase."], "caution": "Some of these results are doubtful; see the notes after them.", "structure": {"cell": {"a": 5.395, "c": 7.233}, "sites": [["Ba", "1a", 0, 0, 0], ["Sn", "1b", 0, 0, 0.5], ["Sn", "4h", "1/3", "2/3", 0.2966]], "relaxed_in": "r²SCAN", "starting_structure": "a calculated one from the Materials Project"}, "values": {"sites": {"Ba": {"Vzz_1e21_V_per_m2": -4.88, "asymmetry": 0.0, "Vzz_axis": "along c (towards a neighbouring Sn)", "isotope": "137Ba", "quadrupole_coupling_size_MHz": 27.8, "highest_NQR_line_MHz": 13.9}, "Sn1": {"Vzz_1e21_V_per_m2": -17.6, "asymmetry": 0.0}, "Sn2": {"Vzz_1e21_V_per_m2": -8.39, "asymmetry": 0.0}}}, "ground_state": {"method": "r²SCAN", "program": "dft", "energy_above_hull_meV_per_atom": 69, "magnetic_order": "none"}, "notes_on_the_results": {"notes": ["At Sn1 and Sn2, a coarser mesh of k-points may change the gradient by up to a quarter, or by 0.04 × 10²¹ V/m² where it is small.", "The remaining notes are on the crystal's structure and ground state.", "Another structure of this formula, one built by analogy with a form of BaGe₅, in space group Imma, lies 20 meV per atom below the crystal."]}, "run_times": {"this_property": ["r²SCAN single point with electric field gradients (6 atoms, 2,700 k-points): 9 s on 16 vCPUs (AMD EPYC).", "r²SCAN single point with electric field gradients (6 atoms, 1,296 k-points): 14 s on 4 vCPUs (AMD EPYC).", "Together these used 3.3 vCPU-minutes."]}}